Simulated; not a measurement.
{"formula": "Lu3Tl5", "space_group": "Cmcm", "property": "orbital make-up of the electronic states", "method": {"name": "r²SCAN, with Löwdin's projections of the states", "program": "our DFT code", "known_error": "In our tests on 61 crystals, our DFT code and VASP agreed within 0.05 eV on a centre and 1 point on a share nine times in ten, but another choice of orbitals often changes a share by 10 to 60% of itself, and typically moves a centre by 0.1 eV, or by 0.3 for an early metal's d and 0.7 for a metal's p."}, "notes": ["Our DFT code projects the states on free atoms' orbitals, made orthogonal by Löwdin's method, and our own script averages over energy, so counts and shares are approximate.", "A shell's centre is the mean energy of the middle 80% of its filled states, over all its element's atoms, and its marks are the means around their 10% and 90% points. Its count includes its share of the bonds, so a formally empty shell has one too.", "Energies are from the Fermi level, and states are counted down to −12 eV, or −17 for Lu 5d, Tl 6s and Tl 6p. A shell may have gaps between its marks, so its centre is a mean and needn't be a level. Weight in a distant band can pull a mark far out, and the centre too.", "Densities of states are of both spins, and are converged to about 5%, except beside narrow peaks and in dips. Those at the Fermi level are averaged over about 0.1 eV, so beside a steep edge they take in its tail.", "The rest of the states lies in shells that aren't named, such as most elements' outer s, or in no orbital, as between the atoms. Most metals' empty p shells aren't projected on, so their neighbours' counts and shares take in part of that weight.", "The d shell of Lu is wide enough to take in part of the neighbours' states, so its weight in the filled states and at the Fermi level can be too high.", "r²SCAN puts Lu's filled 4f levels too high, so their centre is too shallow.", "These states are calculated without spin–orbit coupling, which would split Lu 4f and Tl 6p."], "caution": "The crystal's structure or ground state is in some doubt; see the notes after the results.", "structure": {"cell": {"a": 9.881, "b": 7.959, "c": 10.384}, "sites": [["Lu", "4c", 0, 0.1025, 0.25], ["Lu", "8e", 0.2904, 0, 0], ["Tl", "4c", 0, 0.4979, 0.25], ["Tl", "8f", 0, 0.2021, 0.534], ["Tl", "8g", 0.224, 0.7873, 0.25]], "relaxed_in": "r²SCAN", "starting_structure": "a calculated one from the Materials Project"}, "values": {"filled_shells": {"Lu 5d": {"electrons_per_atom": 2.1, "centre_eV": -2.49, "lower_mark_eV": -8.1, "upper_mark_eV": -0.3}, "Lu 4f": {"electrons_per_atom": 14.0, "centre_eV": -5.86, "lower_mark_eV": -5.9, "upper_mark_eV": -5.7}, "Tl 6s": {"electrons_per_atom": 1.3, "centre_eV": -6.79, "lower_mark_eV": -9.5, "upper_mark_eV": -3.0}, "Tl 6p": {"electrons_per_atom": 2.0, "centre_eV": -2.87, "lower_mark_eV": -8.0, "upper_mark_eV": -0.6}}, "states_at_the_fermi_level_per_eV_per_atom": 0.47, "mean_states_per_eV_per_atom_in_ranges_from_the_fermi_level": {"−1.5 to 0 eV": 0.54, "−0.3 to 0 eV": 0.49, "0 to 0.3 eV": 0.48, "0 to 1.5 eV": 0.52}, "shares_at_the_fermi_level_percent": {"Lu 5d": 52, "Tl 6p": 37, "Tl 6s": 6, "the rest": 5}, "states_at_the_fermi_level_per_eV_per_atom_of_its_element": {"Lu 5d": 0.66, "Lu 4f": 0.001, "Tl 6s": 0.045, "Tl 6p": 0.27}}, "ground_state": {"method": "r²SCAN", "program": "our DFT code", "energy_above_hull_meV_per_atom": 13, "magnetic_order": "none"}, "notes_on_the_results": {"notes": ["Within 1.5 eV of the Fermi level the density of states, per eV and atom and averaged over about 0.1 eV, is highest (0.66) at the upper end of that range. Within 1.5 eV of the Fermi level it is lowest (0.40) at +0.30 eV.", "The remaining notes are on the crystal's structure and ground state.", "Another structure of this formula, one built by analogy with a form of Lu₃Ga₅, in space group Pnma, lies 6 meV per atom below the crystal."]}, "run_times": {"this_property": ["Our DFT code, r²SCAN single point with density of states (16 atoms, 144 k-points, 847-point k-mesh for the density of states): 66 s on 16 vCPUs (AMD EPYC)."]}}